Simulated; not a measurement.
{"formula": "BaRh(BO3)2", "space_group": "R-3", "property": "band gap", "method": {"name": "HSE06, without phonons or spin–orbit coupling", "program": "dft", "known_error": "In our one test on a magnet of a 4d or 5d metal HSE06's gap was about 2 eV wider than the measured one, and in 44 magnetic insulators of 3d metals it missed by 0.7 eV on average."}, "notes": ["Whether the gap is direct is judged in the zone of the magnetic cell, which is twice as large as the crystal's primitive cell and folds its bands.", "An atomic sphere holds only a third to three quarters of a 4d or 5d ion's spin.", "The remaining notes are on the crystal's structure and ground state.", "r²SCAN can choose the wrong magnetic order, or give one to a crystal that really has none."], "caution": "Some of these results are doubtful; see the notes after them.", "structure": {"cell": {"a": 4.943, "c": 17.58}, "sites": [["Ba", "3a", 0, 0, 0], ["Rh", "3b", 0, 0, 0.5], ["B", "6c", 0, 0, 0.2264], ["O", "18f", 0.0306, 0.4253, 0.899]], "relaxed_in": "r²SCAN", "starting_structure": "a calculated one from the Alexandria database"}, "values": {"band_gap_eV": 1.61, "gap_type": "indirect", "least_direct_gap_eV": 1.74, "sizes_of_the_largest_moments_within_atomic_spheres_μB": {"Rh": 0.56}}, "ground_state": {"method": "r²SCAN", "program": "dft", "energy_above_hull_meV_per_atom": 94, "band_gap_eV": 0.16, "magnetic_order": "antiferromagnetic"}, "notes_on_the_results": {"notes": ["HSE06 can hold up moments and open a false gap in a compound of a 4d or 5d metal that is really a metal, as many ruthenates and molybdates are.", "The remaining notes are on the crystal's structure and ground state.", "A distortion to a lower symmetry strains the crystal by up to 2.3% and shifts atoms by up to 0.07 Å, which is averaged out in the structure that is given.", "The ground state leaves out spin–orbit coupling, which is strong on Rh, and can change or remove the moments, and with them the order and any gap."]}, "run_times": {"this_property": ["HSE06 single point with band energies, 2 runs (20 atoms, 45 k-points, spin-polarised): 49 s (bands at 7 k-points) and 58 s (bands at 9 k-points) on 16 vCPUs (AMD EPYC)."]}}